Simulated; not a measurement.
{"material": "monolayer MoSi₂N₄ on TiS₂", "family": "contacts to monolayer semiconductors", "design": {"channel": "MoSi2N4", "contact": "TiS2", "face": null}, "system": "monolayer MoSi₂N₄ on TiS₂", "channel": "MoSi₂N₄", "contact": "TiS₂", "contact_structure": "1T", "contact_face": "(0001)", "method": "One unstrained sheet on a slab of the contact, relaxed in r²SCAN+rVV10 by our DFT code, with 0.1 eV of Gaussian smearing, from a structure that the learned potential PET-MAD had chosen and relaxed. The free sheet's HSE06 band edges, with spin–orbit shifts from r²SCAN in VASP, are placed by the electrostatic potential at the sheet's innermost atoms. The values are the cells' weighted mean.", "check_against_measurements": {"summary": "Against published spectra of 18 monolayers on clean conductors (such as those of Bruix et al.), hole barriers were 0.20 eV off (root mean square, and 0.64 at worst), and the change from one channel to another 0.13 eV off, while three monolayer transistors' electron barriers (Xing et al. and Liu et al.) were 0.16 to 0.63 eV under the calculated ones. The change from one contact to another is much less sure: in those spectra it was 0.23 eV off, no better than predicting no change (0.20), and in devices, mostly of thicker flakes that were calculated as one sheet, it was 0.34 eV off against 0.42, a gain that rests on one laboratory's series, with only 5 of 14 large calculated changes measured at half their size or more. One more measured contact gave no result, as its relaxation didn't settle. A later comparison, with one spectrum each of MoSSe, WSSe, PtTe₂, phosphorene, arsenene and PbI₂ (such as that of Sakano et al.), was worse: their hole barriers were 0.38 eV off (0.73 for phosphorene), and a change of channel 0.41 eV, against 0.73 for predicting none. Beyond those, only the dichalcogenides of Mo and W, PtSe₂, InSe and GaSe were compared. The other properties, the metallic compounds and most of the other contacts weren't.", "properties": {"electron barrier": {"bar": "missed, with an error of 0.23 eV in a change of contact in spectra, against 0.20 for predicting no change, though it met the bar in devices and, over all the spectra, for a change of channel", "least_change_taken_as_resolved": "0.45 eV"}, "hole barrier": {"bar": "missed, with an error of 0.23 eV in a change of contact in spectra, against 0.20 for predicting no change, though it met the bar in devices and, over all the spectra, for a change of channel", "least_change_taken_as_resolved": "0.45 eV"}}, "failed": {"a barrier's change between two contacts, against spectra": "an error in a change of 0.23 eV, against a bar of 0.40 and 0.20 for predicting no change, though it beat that against devices"}}, "limits": "This is an ideal, clean and static contact to an undoped sheet, unlike a metal that is evaporated straight onto one. The free sheet's edges are moved rigidly, which leaves out the contact's screening of the gap and the mixing of their states. Barriers read from transistors can be far lower. Only pure Fe, Co and Ni have spin, and no charge density wave is looked for. The sheet can shift one thin slab's work function by up to about 0.3 eV.", "definitions": "The electron barrier is the sheet's conduction edge less the Fermi level, and the hole barrier the Fermi level less its valence edge. The spacing is between the two facing planes of atoms. The work of separation parts the two without letting either relax.", "free_sheet": {"structure": "MoSi₂N₄ type (α₁)", "lattice_A": [2.889, 2.889], "ionisation_energy_eV": 5.873, "electron_affinity_eV": 3.496}, "values": {"electron_barrier_eV": 1.938, "hole_barrier_eV": 0.439, "work_function_of_slab_underside_eV": 5.922, "vacuum_level_change_on_adding_sheet_eV": -0.494, "rigid_work_of_separation_J_per_m2": 0.3, "spacing_between_outer_planes_A": 3.265}, "cells": [{"contact_thickness": "2 layers", "contact_strains": [-0.0217, -0.0217], "area_A2": 28.92, "weight": 0.456, "values": {"electron_barrier_eV": 1.937, "hole_barrier_eV": 0.44, "work_function_of_slab_underside_eV": 5.92, "vacuum_level_change_on_adding_sheet_eV": -0.493, "rigid_work_of_separation_J_per_m2": 0.307, "spacing_between_outer_planes_A": 3.256}, "largest_force_eV_per_A": 0.004, "structure_from_learned_potential": {"cell_A": [[5.779, 0.0, 0.0], [-2.889, 5.004, 0.0], [0.0, 0.0, 33.302]], "symbols": ["Mo", "N", "Si", "N", "N", "Si", "N", "Mo", "N", "Si", "N", "N", "Si", "N", "Mo", "N", "Si", "N", "N", "Si", "N", "Mo", "N", "Si", "N", "N", "Si", "N", "S", "S", "S", "Ti", "Ti", "Ti", "S", "S", "S", "S", "S", "S", "Ti", "Ti", "Ti", "S", "S", "S"], "positions_A": [[1.984, 3.271, 22.801], [1.983, 4.94, 24.063], [1.983, 4.938, 25.797], [3.428, 4.105, 26.302], [1.984, 4.942, 21.544], [1.987, 4.943, 19.798], [3.431, 4.105, 19.318], [0.539, 5.773, 22.801], [0.538, 7.442, 24.063], [0.539, 7.44, 25.797], [1.984, 6.607, 26.302], [0.538, 7.442, 21.544], [0.54, 7.441, 19.799], [1.985, 6.611, 19.314], [4.872, 3.271, 22.801], [4.872, 4.94, 24.062], [4.873, 4.938, 25.797], [6.318, 4.105, 26.302], [4.872, 4.941, 21.544], [4.874, 4.942, 19.798], [6.32, 4.111, 19.318], [3.428, 5.774, 22.801], [3.427, 7.442, 24.063], [3.428, 7.441, 25.797], [4.873, 6.607, 26.302], [3.427, 7.444, 21.544], [3.427, 7.446, 19.799], [4.87, 6.61, 19.318], [0.021, -0.023, 16.001], [2.914, 1.644, 16.001], [0.021, 3.31, 16.001], [0.989, 1.642, 14.558], [-1.9, 3.31, 14.557], [3.879, -0.026, 14.558], [-0.942, 1.644, 13.116], [1.948, 3.312, 13.116], [1.948, -0.024, 13.118], [0.0, 0.0, 9.886], [2.889, 1.668, 9.886], [0.0, 3.336, 9.886], [0.963, 1.668, 8.445], [-1.926, 3.336, 8.445], [3.852, 0.0, 8.445], [-0.963, 1.668, 7.0], [1.926, 3.336, 7.0], [1.926, 0.0, 7.0]]}, "structure_after_dft": {"cell_A": [[5.779, 0.0, 0.0], [-2.889, 5.004, 0.0], [0.0, 0.0, 33.302]], "symbols": ["Mo", "N", "Si", "N", "N", "Si", "N", "Mo", "N", "Si", "N", "N", "Si", "N", "Mo", "N", "Si", "N", "N", "Si", "N", "Mo", "N", "Si", "N", "N", "Si", "N", "S", "S", "S", "Ti", "Ti", "Ti", "S", "S", "S", "S", "S", "S", "Ti", "Ti", "Ti", "S", "S", "S"], "positions_A": [[1.981, 3.268, 22.717], [1.981, 4.936, 23.962], [1.981, 4.936, 25.696], [3.425, 4.102, 26.193], [1.982, 4.937, 21.474], [1.982, 4.937, 19.737], [3.427, 4.1, 19.25], [0.536, 5.77, 22.718], [0.536, 7.438, 23.962], [0.536, 7.438, 25.696], [1.981, 6.604, 26.192], [0.536, 7.437, 21.474], [0.535, 7.437, 19.737], [1.98, 6.604, 19.244], [4.87, 3.268, 22.718], [4.87, 4.936, 23.962], [4.87, 4.936, 25.696], [6.315, 4.102, 26.193], [4.87, 4.936, 21.476], [4.87, 4.936, 19.74], [6.316, 4.104, 19.251], [3.425, 5.77, 22.718], [3.425, 7.438, 23.962], [3.425, 7.438, 25.696], [4.87, 6.604, 26.193], [3.424, 7.438, 21.474], [3.424, 7.439, 19.738], [4.867, 6.604, 19.251], [0.002, -0.002, 15.993], [2.898, 1.664, 15.992], [0.002, 3.329, 15.992], [0.967, 1.664, 14.554], [-1.922, 3.331, 14.552], [3.857, -0.004, 14.554], [-0.958, 1.663, 13.118], [1.93, 3.332, 13.12], [1.93, -0.004, 13.12], [0.0, 0.0, 10.183], [2.889, 1.668, 10.183], [0.0, 3.336, 10.183], [0.963, 1.668, 8.749], [-1.926, 3.336, 8.749], [3.852, 0.0, 8.749], [-0.963, 1.668, 7.309], [1.926, 3.336, 7.309], [1.926, 0.0, 7.309]]}}, {"contact_thickness": "2 layers", "contact_strains": [0.0182, 0.0182], "area_A2": 93.98, "weight": 0.544, "values": {"electron_barrier_eV": 1.939, "hole_barrier_eV": 0.438, "work_function_of_slab_underside_eV": 5.924, "vacuum_level_change_on_adding_sheet_eV": -0.495, "rigid_work_of_separation_J_per_m2": 0.294, "spacing_between_outer_planes_A": 3.271}, "largest_force_eV_per_A": 0.023, "structure_from_learned_potential": {"cell_A": [[-2.889, 10.009, 0.0], [-7.223, -7.507, 0.0], [0.0, 0.0, 32.849]], "symbols": ["Mo", "N", "Si", "N", "N", "Si", "N", "Mo", "N", "Si", "N", "N", "Si", "N", "Mo", "N", "Si", "N", "N", "Si", "N", "Mo", "N", "Si", "N", "N", "Si", "N", "Mo", "N", "Si", "N", "N", "Si", "N", "Mo", "N", "Si", "N", "N", "Si", "N", "Mo", "N", "Si", "N", "N", "Si", "N", "Mo", "N", "Si", "N", "N", "Si", "N", "Mo", "N", "Si", "N", "N", "Si", "N", "Mo", "N", "Si", "N", "N", "Si", "N", "Mo", "N", "Si", "N", "N", "Si", "N", "Mo", "N", "Si", "N", "N", "Si", "N", "Mo", "N", "Si", "N", "N", "Si", "N", "S", "S", "S", "S", "S", "S", "S", "S", "S", "Ti", "Ti", "Ti", "Ti", "Ti", "Ti", "Ti", "Ti", "Ti", "S", "S", "S", "S", "S", "S", "S", "S", "S", "S", "S", "S", "S", "S", "S", "S", "S", "S", "Ti", "Ti", "Ti", "Ti", "Ti", "Ti", "Ti", "Ti", "Ti", "S", "S", "S", "S", "S", "S", "S", "S", "S"], "positions_A": [[-9.151, 0.94, 22.349], [-9.152, 2.608, 23.608], [-9.151, 2.607, 25.342], [-7.706, 1.773, 25.848], [-9.153, 2.609, 21.089], [-9.154, 2.609, 19.342], [-7.71, 1.774, 18.866], [-10.595, 3.441, 22.346], [-10.595, 5.11, 23.607], [-10.595, 5.109, 25.341], [-9.15, 4.276, 25.846], [-10.596, 5.111, 21.086], [-10.594, 5.112, 19.338], [-9.153, 4.276, 18.856], [-12.039, 5.942, 22.347], [-12.04, 7.612, 23.61], [-12.04, 7.611, 25.344], [-10.595, 6.777, 25.848], [-12.04, 7.612, 21.095], [-12.035, 7.612, 19.351], [-10.591, 6.784, 18.865], [-7.706, 3.442, 22.343], [-7.707, 5.11, 23.605], [-7.706, 5.109, 25.34], [-6.262, 4.275, 25.847], [-7.707, 5.11, 21.081], [-7.704, 5.11, 19.329], [-6.258, 4.273, 18.858], [-9.15, 5.943, 22.343], [-9.15, 7.612, 23.607], [-9.151, 7.611, 25.342], [-7.706, 6.777, 25.846], [-9.15, 7.614, 21.088], [-9.146, 7.616, 19.34], [-7.703, 6.781, 18.856], [-10.594, 8.445, 22.348], [-10.596, 10.115, 23.61], [-10.596, 10.113, 25.344], [-9.15, 9.279, 25.848], [-10.595, 10.116, 21.095], [-10.594, 10.118, 19.351], [-9.151, 9.287, 18.865], [-6.262, 5.942, 22.344], [-6.263, 7.611, 23.607], [-6.262, 7.611, 25.342], [-4.817, 6.777, 25.848], [-6.261, 7.612, 21.087], [-6.258, 7.611, 19.34], [-4.812, 6.773, 18.867], [-7.705, 8.445, 22.346], [-7.706, 10.114, 23.608], [-7.706, 10.113, 25.342], [-6.261, 9.279, 25.847], [-7.706, 10.115, 21.089], [-7.703, 10.116, 19.343], [-6.26, 9.28, 18.86], [-9.15, 10.948, 22.348], [-9.152, 12.617, 23.607], [-9.151, 12.615, 25.342], [-7.706, 11.782, 25.847], [-9.151, 12.616, 21.087], [-9.15, 12.615, 19.34], [-7.704, 11.783, 18.86], [-3.372, 5.942, 22.349], [-3.373, 7.612, 23.61], [-3.372, 7.611, 25.344], [-1.927, 6.777, 25.849], [-3.374, 7.612, 21.096], [-3.372, 7.61, 19.353], [-1.926, 6.779, 18.879], [-4.818, 8.445, 22.348], [-4.818, 10.114, 23.608], [-4.817, 10.113, 25.342], [-3.372, 9.28, 25.848], [-4.818, 10.115, 21.09], [-4.818, 10.115, 19.343], [-3.375, 9.276, 18.867], [-6.261, 10.947, 22.347], [-6.262, 12.616, 23.608], [-6.262, 12.615, 25.342], [-4.816, 11.782, 25.847], [-6.262, 12.616, 21.09], [-6.259, 12.615, 19.344], [-4.815, 11.782, 18.86], [-7.706, 13.449, 22.346], [-7.708, 15.118, 23.608], [-7.706, 15.118, 25.342], [-6.262, 14.284, 25.848], [-7.706, 15.117, 21.09], [-7.702, 15.113, 19.343], [-6.253, 14.284, 18.867], [-1.928, 6.701, 15.573], [-4.34, 4.201, 15.576], [-0.967, 3.358, 15.578], [-6.736, 1.697, 15.576], [-3.373, 0.863, 15.579], [0.004, 0.032, 15.576], [-5.781, -1.645, 15.578], [-5.303, 7.542, 15.577], [-7.706, 5.033, 15.582], [-2.412, 4.748, 14.19], [-4.817, 2.243, 14.186], [-1.443, 1.417, 14.187], [-7.22, -0.26, 14.189], [-3.848, -1.09, 14.188], [-3.368, 8.089, 14.189], [-6.258, -3.592, 14.188], [-5.779, 5.583, 14.188], [-8.184, 3.081, 14.187], [-7.706, -2.198, 12.808], [-2.889, 2.808, 12.806], [-6.74, -5.533, 12.806], [-5.298, 0.305, 12.806], [-1.926, -0.529, 12.807], [-8.667, 1.139, 12.808], [-4.336, -3.031, 12.806], [-3.853, 6.145, 12.809], [-6.26, 3.644, 12.806], [-1.926, 6.672, 9.768], [-4.334, 4.17, 9.768], [-0.963, 3.336, 9.768], [-6.742, 1.668, 9.768], [-3.371, 0.834, 9.768], [0.0, 0.0, 9.768], [-5.779, -1.668, 9.768], [-5.297, 7.507, 9.768], [-7.705, 5.004, 9.768], [-2.408, 4.726, 8.384], [-4.816, 2.224, 8.384], [-1.445, 1.39, 8.384], [-7.223, -0.278, 8.384], [-3.852, -1.112, 8.384], [-3.371, 8.063, 8.384], [-6.26, -3.614, 8.384], [-5.779, 5.56, 8.384], [-8.186, 3.058, 8.384], [-7.705, -2.224, 7.0], [-2.889, 2.78, 7.0], [-6.742, -5.56, 7.0], [-5.297, 0.278, 7.0], [-1.926, -0.556, 7.0], [-8.668, 1.112, 7.0], [-4.334, -3.058, 7.0], [-3.852, 6.116, 7.0], [-6.26, 3.614, 7.0]]}, "structure_after_dft": {"cell_A": [[-2.889, 10.009, 0.0], [-7.223, -7.507, 0.0], [0.0, 0.0, 32.849]], "symbols": ["Mo", "N", "Si", "N", "N", "Si", "N", "Mo", "N", "Si", "N", "N", "Si", "N", "Mo", "N", "Si", "N", "N", "Si", "N", "Mo", "N", "Si", "N", "N", "Si", "N", "Mo", "N", "Si", "N", "N", "Si", "N", "Mo", "N", "Si", "N", "N", "Si", "N", "Mo", "N", "Si", "N", "N", "Si", "N", "Mo", "N", "Si", "N", "N", "Si", "N", "Mo", "N", "Si", "N", "N", "Si", "N", "Mo", "N", "Si", "N", "N", "Si", "N", "Mo", "N", "Si", "N", "N", "Si", "N", "Mo", "N", "Si", "N", "N", "Si", "N", "Mo", "N", "Si", "N", "N", "Si", "N", "S", "S", "S", "S", "S", "S", "S", "S", "S", "Ti", "Ti", "Ti", "Ti", "Ti", "Ti", "Ti", "Ti", "Ti", "S", "S", "S", "S", "S", "S", "S", "S", "S", "S", "S", "S", "S", "S", "S", "S", "S", "S", "Ti", "Ti", "Ti", "Ti", "Ti", "Ti", "Ti", "Ti", "Ti", "S", "S", "S", "S", "S", "S", "S", "S", "S"], "positions_A": [[-9.153, 0.937, 22.308], [-9.152, 2.606, 23.55], [-9.152, 2.605, 25.285], [-7.707, 1.771, 25.782], [-9.154, 2.605, 21.062], [-9.157, 2.604, 19.325], [-7.713, 1.77, 18.839], [-10.597, 3.439, 22.305], [-10.596, 5.107, 23.55], [-10.596, 5.107, 25.284], [-9.152, 4.274, 25.78], [-10.598, 5.107, 21.06], [-10.598, 5.107, 19.321], [-9.156, 4.271, 18.83], [-12.041, 5.94, 22.306], [-12.041, 7.608, 23.552], [-12.041, 7.609, 25.286], [-10.596, 6.775, 25.781], [-12.041, 7.609, 21.066], [-12.041, 7.608, 19.331], [-10.596, 6.778, 18.838], [-7.708, 3.439, 22.304], [-7.708, 5.107, 23.548], [-7.707, 5.107, 25.283], [-6.263, 4.273, 25.781], [-7.708, 5.107, 21.056], [-7.709, 5.106, 19.317], [-6.262, 4.27, 18.831], [-9.152, 5.941, 22.304], [-9.151, 7.608, 23.55], [-9.152, 7.609, 25.285], [-7.707, 6.775, 25.78], [-9.152, 7.61, 21.061], [-9.152, 7.611, 19.323], [-7.708, 6.775, 18.83], [-10.596, 8.443, 22.308], [-10.596, 10.112, 23.552], [-10.597, 10.112, 25.286], [-9.152, 9.277, 25.782], [-10.597, 10.112, 21.066], [-10.599, 10.112, 19.332], [-9.155, 9.281, 18.839], [-6.263, 5.94, 22.304], [-6.264, 7.608, 23.55], [-6.263, 7.609, 25.284], [-4.818, 6.775, 25.782], [-6.263, 7.609, 21.06], [-6.263, 7.607, 19.322], [-4.817, 6.77, 18.841], [-7.707, 8.443, 22.305], [-7.708, 10.111, 23.55], [-7.707, 10.111, 25.285], [-6.263, 9.277, 25.781], [-7.707, 10.112, 21.061], [-7.708, 10.112, 19.324], [-6.265, 9.275, 18.833], [-9.152, 10.946, 22.307], [-9.153, 12.614, 23.55], [-9.152, 12.614, 25.284], [-7.708, 11.78, 25.781], [-9.152, 12.613, 21.06], [-9.154, 12.612, 19.322], [-7.708, 11.779, 18.832], [-3.374, 5.94, 22.308], [-3.374, 7.609, 23.552], [-3.374, 7.609, 25.287], [-1.929, 6.775, 25.783], [-3.375, 7.609, 21.067], [-3.376, 7.606, 19.333], [-1.93, 6.775, 18.85], [-4.819, 8.443, 22.307], [-4.819, 10.112, 23.551], [-4.818, 10.112, 25.285], [-3.373, 9.278, 25.782], [-4.82, 10.111, 21.062], [-4.821, 10.11, 19.325], [-3.378, 9.272, 18.841], [-6.263, 10.945, 22.306], [-6.263, 12.613, 23.551], [-6.263, 12.614, 25.285], [-4.818, 11.78, 25.781], [-6.263, 12.612, 21.061], [-6.263, 12.612, 19.324], [-4.819, 11.778, 18.832], [-7.708, 13.447, 22.306], [-7.709, 15.115, 23.551], [-7.708, 15.116, 25.285], [-6.263, 14.282, 25.782], [-7.707, 15.114, 21.062], [-7.707, 15.112, 19.325], [-6.259, 14.28, 18.84], [-1.927, 6.684, 15.555], [-4.34, 4.185, 15.565], [-0.969, 3.343, 15.567], [-6.735, 1.678, 15.565], [-3.371, 0.847, 15.567], [0.006, 0.016, 15.565], [-5.779, -1.661, 15.567], [-5.299, 7.527, 15.565], [-7.704, 5.017, 15.574], [-2.407, 4.74, 14.179], [-4.821, 2.232, 14.18], [-1.447, 1.413, 14.181], [-7.221, -0.263, 14.178], [-3.844, -1.101, 14.181], [-3.374, 8.075, 14.178], [-6.253, -3.595, 14.185], [-5.779, 5.562, 14.183], [-8.197, 3.074, 14.183], [-7.703, -2.214, 12.803], [-2.887, 2.791, 12.801], [-6.739, -5.55, 12.804], [-5.298, 0.292, 12.801], [-1.928, -0.545, 12.801], [-8.667, 1.127, 12.803], [-4.337, -3.047, 12.804], [-3.855, 6.128, 12.803], [-6.26, 3.63, 12.803], [-1.926, 6.672, 9.858], [-4.334, 4.17, 9.858], [-0.963, 3.336, 9.858], [-6.742, 1.668, 9.858], [-3.371, 0.834, 9.858], [0.0, 0.0, 9.858], [-5.779, -1.668, 9.858], [-5.297, 7.507, 9.858], [-7.705, 5.004, 9.858], [-2.408, 4.726, 8.477], [-4.816, 2.224, 8.477], [-1.445, 1.39, 8.477], [-7.223, -0.278, 8.477], [-3.852, -1.112, 8.477], [-3.371, 8.063, 8.477], [-6.26, -3.614, 8.477], [-5.779, 5.56, 8.477], [-8.186, 3.058, 8.477], [-7.705, -2.224, 7.095], [-2.889, 2.78, 7.095], [-6.742, -5.56, 7.095], [-5.297, 0.278, 7.095], [-1.926, -0.556, 7.095], [-8.668, 1.112, 7.095], [-4.334, -3.058, 7.095], [-3.852, 6.116, 7.095], [-6.26, 3.614, 7.095]]}}], "notes_on_the_results": {"notes": ["in the slab's own method the sheet's valence edge lies at −0.04 eV from the Fermi level, so with 0.1 eV of smearing holes enter that band and hold the Fermi level there; the hole barrier uses HSE06's edge with its spin–orbit shift, which lies at −0.40 eV from that one"]}, "run_times": ["starting structure from the learned potential PET-MAD, 2 runs (46 to 145 atoms): 69 to 96 s each on 16 vCPUs (AMD EPYC).", "r²SCAN+rVV10 relaxation in our DFT code (46 atoms): 124 s on 16 vCPUs (AMD EPYC).", "r²SCAN+rVV10 single point in our DFT code (46 atoms): 76 s on 16 vCPUs (AMD EPYC).", "r²SCAN+rVV10 single points on the whole and its two parts in our DFT code (46 atoms): 48 s on 16 vCPUs (AMD EPYC).", "r²SCAN+rVV10 relaxation in our DFT code (145 atoms): 337 s on 60 vCPUs (AMD EPYC).", "r²SCAN+rVV10 single point in our DFT code (145 atoms): 215 s on 60 vCPUs (AMD EPYC).", "r²SCAN+rVV10 single points on the whole and its two parts in our DFT code (145 atoms): 241 s on 60 vCPUs (AMD EPYC)."]}